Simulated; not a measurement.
{"formula": "Mg2NiH4", "space_group": "C2/c", "property": "phonon spectrum", "method": {"name": "harmonic phonons by finite displacements in r²SCAN", "program": "The DFT code for the forces and phonopy 4.13 for the interpolation, with our own scripts for the force constants and sums", "known_error": "In our tests of r²SCAN on insulators without moments, the highest optical frequency at Γ, without any longitudinal shift, was typically 1.3% from the measured one (91 crystals) and the entropy at 298 K 1.2% (62), with nine in ten within about 6 and 4%, but one soft polar mode was 30% too low."}, "notes": ["The force constants are from frozen waves at 6 distinct wavevectors, on a superlattice that is at least 12 Å across.", "The LO–TO splitting is from Born charges and ε∞ found by perturbation theory with r²SCAN.", "The sums over the modes are given whether or not the crystal survives to each temperature, and leave out anharmonicity and thermal expansion.", "An instability between the calculated wavevectors could be missed, as could a weak one to a uniform strain.", "The Debye temperature is that of a Debye spectrum with the same mean frequency, and can lie far from the usual one, which rests on the sound waves.", "The dispersion's lines are in the reciprocal axes of the conventional cell, and run from Γ up to the wave that doubles the primitive cell. A point with * is interpolated, which is least sure for the lowest branches, and can make a real mode imaginary. At ζ = 0 the longitudinal modes have their shift for that direction.", "Wavevectors q are in the reciprocal axes of the conventional cell.", "The remaining notes are on the crystal's structure and ground state.", "The gap in r²SCAN is typically 20 to 30% too narrow, by our tests."], "structure": {"cell": {"a": 14.259, "b": 6.349, "c": 6.426, "beta": 113.52}, "sites": [["Mg", "4e", 0, 0.025, 0.25], ["Mg", "4e", 0, 0.5275, 0.25], ["Mg", "8f", 0.236, 0.0129, 0.9207], ["Ni", "8f", 0.1202, 0.2301, 0.0822], ["H", "8f", 0.0116, 0.2921, 0.0554], ["H", "8f", 0.1235, 0.0106, 0.5771], ["H", "8f", 0.1385, 0.3146, 0.8776], ["H", "8f", 0.2093, 0.3059, 0.3025]], "relaxed_in": "r²SCAN", "starting_structure": "a calculated one from the Materials Project"}, "values": {"has_imaginary_modes": false, "highest_frequency_cm-1": 1818, "optical_frequencies_at_gamma_cm-1": [77, 104, 121, 123, 130, 137, 144, 163, 166, 172, 174, 179, 189, 191, 197, 201, 203, 207, 211, 213, 220, 232, 236, 236, 245, 254, 263, 270, 290, 295, 316, 318, 335, 430, 443, 476, 478, 489, 508, 521, 526, 576, 590, 641, 641, 644, 661, 666, 692, 694, 700, 712, 733, 788, 790, 790, 802, 820, 820, 842, 847, 868, 879, 880, 882, 1711, 1721, 1741, 1744, 1745, 1752, 1753, 1759, 1772, 1773, 1775, 1782, 1793, 1806, 1812, 1816], "frequencies_at_zone_boundary_cm-1": {"q = (1, 0, 0)": [46, 63, 78, 93, 98, 125, 130, 135, 139, 143, 156, 160, 164, 167, 171, 175, 178, 192, 194, 199, 205, 208, 213, 213, 232, 245, 256, 258, 263, 272, 273, 278, 317, 322, 338, 346, 421, 452, 473, 485, 502, 506, 518, 519, 555, 609, 614, 640, 654, 659, 671, 675, 688, 712, 722, 726, 776, 787, 793, 799, 823, 836, 848, 852, 868, 878, 880, 880, 1711, 1735, 1741, 1743, 1749, 1758, 1758, 1758, 1768, 1772, 1776, 1781, 1801, 1803, 1814, 1814], "q = (1/2, 1/2, 0)": [72, 79, 87, 110, 120, 125, 138, 146, 148, 156, 158, 162, 168, 173, 179, 192, 193, 197, 204, 206, 208, 216, 218, 220, 232, 234, 247, 248, 253, 266, 273, 276, 309, 310, 315, 318, 414, 439, 454, 489, 504, 507, 518, 523, 580, 609, 627, 634, 636, 663, 672, 686, 696, 704, 720, 733, 770, 787, 808, 816, 825, 833, 837, 837, 871, 877, 878, 880, 1717, 1718, 1737, 1741, 1747, 1756, 1758, 1764, 1768, 1771, 1775, 1781, 1807, 1809, 1813, 1816], "q = (1, 0, 1/2)": [82, 82, 105, 105, 120, 120, 139, 139, 151, 151, 162, 162, 180, 180, 183, 183, 190, 190, 207, 207, 209, 209, 218, 218, 239, 239, 241, 241, 265, 265, 285, 285, 295, 295, 317, 317, 452, 452, 465, 465, 503, 503, 530, 530, 579, 579, 629, 629, 640, 640, 684, 684, 705, 705, 733, 733, 787, 787, 799, 799, 815, 815, 851, 851, 867, 867, 883, 883, 1718, 1718, 1740, 1740, 1753, 1753, 1758, 1758, 1771, 1771, 1781, 1781, 1798, 1798, 1816, 1816], "q = (1/2, 1/2, 1/2)": [85, 116, 118, 120, 120, 129, 132, 139, 148, 151, 157, 172, 174, 185, 186, 196, 197, 201, 208, 211, 214, 221, 223, 228, 231, 234, 240, 241, 249, 260, 262, 271, 291, 298, 304, 313, 423, 429, 467, 472, 504, 508, 518, 518, 596, 600, 616, 623, 634, 637, 679, 688, 693, 715, 730, 743, 776, 777, 813, 815, 822, 831, 832, 842, 867, 870, 880, 883, 1718, 1727, 1734, 1745, 1745, 1751, 1751, 1757, 1763, 1769, 1777, 1784, 1803, 1811, 1813, 1817], "q = (0, 0, 1/2)": [95, 95, 104, 104, 112, 112, 144, 144, 150, 150, 160, 160, 172, 172, 186, 186, 196, 196, 199, 199, 215, 215, 222, 222, 232, 232, 238, 238, 266, 266, 278, 278, 308, 308, 316, 316, 451, 451, 472, 472, 489, 489, 536, 536, 576, 576, 632, 632, 644, 644, 688, 688, 701, 701, 736, 736, 784, 784, 794, 794, 833, 833, 840, 840, 870, 870, 882, 882, 1719, 1719, 1739, 1739, 1755, 1755, 1756, 1756, 1774, 1774, 1779, 1779, 1801, 1801, 1814, 1814]}, "dispersion_cm-1": {"(ζ, 0, 0)": {"ζ = 0": [0, 0, 0, 89, 104, 123, 124, 130, 137, 144, 163, 166, 172, 174, 179, 189, 193, 197, 203, 204, 207, 211, 213, 221, 232, 236, 245, 254, 263, 270, 290, 295, 303, 315, 318, 337, 430, 443, 476, 479, 489, 508, 521, 526, 577, 590, 641, 641, 646, 661, 666, 692, 694, 700, 712, 733, 789, 790, 790, 802, 820, 832, 842, 847, 868, 880, 882, 886, 1711, 1730, 1741, 1744, 1752, 1753, 1759, 1766, 1773, 1773, 1775, 1782, 1793, 1806, 1812, 1816], "ζ = 1/2*": [39, 41, 74, 86, 94, 116, 129, 136, 139, 147, 148, 163, 164, 171, 180, 184, 193, 193, 197, 202, 207, 210, 211, 220, 228, 240, 252, 258, 263, 271, 280, 285, 307, 327, 331, 336, 425, 448, 475, 480, 496, 507, 519, 523, 566, 596, 631, 642, 651, 658, 669, 682, 694, 708, 712, 732, 781, 787, 792, 801, 822, 834, 844, 849, 868, 878, 881, 883, 1711, 1732, 1741, 1744, 1751, 1755, 1757, 1764, 1770, 1771, 1778, 1781, 1797, 1804, 1814, 1815], "ζ = 1": [46, 63, 78, 93, 98, 125, 130, 135, 139, 143, 156, 160, 164, 167, 171, 175, 178, 192, 194, 199, 205, 208, 213, 213, 232, 245, 256, 258, 263, 272, 273, 278, 317, 322, 338, 346, 421, 452, 473, 485, 502, 506, 518, 519, 555, 609, 614, 640, 654, 659, 671, 675, 688, 712, 722, 726, 776, 787, 793, 799, 823, 836, 848, 852, 868, 878, 880, 880, 1711, 1735, 1741, 1743, 1749, 1758, 1758, 1758, 1768, 1772, 1776, 1781, 1801, 1803, 1814, 1814]}, "(0, ζ, 0)": {"ζ = 0": [0, 0, 0, 77, 104, 121, 123, 130, 137, 144, 163, 166, 173, 179, 184, 189, 191, 197, 201, 203, 211, 213, 217, 220, 232, 236, 245, 254, 263, 270, 281, 295, 310, 315, 319, 335, 430, 443, 476, 478, 489, 508, 522, 526, 576, 590, 641, 641, 643, 661, 672, 691, 694, 705, 712, 733, 788, 790, 797, 802, 820, 822, 842, 847, 868, 879, 880, 882, 1721, 1721, 1744, 1745, 1745, 1752, 1753, 1759, 1772, 1775, 1782, 1783, 1793, 1806, 1813, 1816], "ζ = 1/2*": [63, 83, 85, 102, 128, 132, 137, 141, 145, 153, 160, 160, 171, 180, 182, 192, 195, 197, 201, 202, 207, 215, 221, 222, 228, 234, 245, 256, 258, 262, 263, 284, 304, 305, 320, 322, 415, 439, 454, 490, 505, 505, 520, 522, 579, 607, 629, 634, 636, 663, 673, 684, 695, 708, 719, 732, 770, 787, 810, 814, 826, 831, 837, 838, 870, 877, 877, 881, 1716, 1720, 1738, 1742, 1747, 1756, 1756, 1766, 1769, 1770, 1772, 1782, 1807, 1808, 1813, 1816], "ζ = 1": [46, 63, 78, 93, 98, 125, 130, 135, 139, 143, 156, 160, 164, 167, 171, 175, 178, 192, 194, 199, 205, 208, 213, 213, 232, 245, 256, 258, 263, 272, 273, 278, 317, 322, 338, 346, 421, 452, 473, 485, 502, 506, 518, 519, 555, 609, 614, 640, 654, 659, 671, 675, 688, 712, 722, 726, 776, 787, 793, 799, 823, 836, 848, 852, 868, 878, 880, 880, 1711, 1735, 1741, 1743, 1749, 1758, 1758, 1758, 1768, 1772, 1776, 1781, 1801, 1803, 1814, 1814]}, "(0, 0, ζ)": {"ζ = 0": [0, 0, 0, 77, 104, 123, 127, 130, 137, 144, 165, 166, 172, 174, 179, 189, 192, 197, 203, 207, 209, 211, 213, 222, 232, 236, 245, 254, 263, 270, 290, 295, 304, 315, 318, 335, 430, 443, 476, 479, 489, 508, 521, 527, 577, 590, 641, 641, 650, 661, 666, 692, 694, 700, 712, 733, 789, 790, 790, 802, 820, 835, 842, 847, 868, 880, 880, 882, 1711, 1739, 1741, 1744, 1752, 1753, 1753, 1759, 1772, 1773, 1775, 1782, 1794, 1806, 1812, 1816], "ζ = 1/4*": [53, 56, 88, 96, 107, 125, 131, 131, 143, 148, 157, 169, 171, 173, 181, 188, 192, 196, 200, 203, 208, 211, 218, 231, 231, 233, 247, 252, 263, 266, 271, 289, 306, 313, 322, 325, 439, 453, 466, 481, 492, 494, 527, 535, 578, 581, 637, 641, 644, 646, 674, 692, 700, 705, 722, 734, 785, 790, 793, 797, 826, 835, 839, 845, 869, 875, 881, 883, 1711, 1734, 1738, 1744, 1750, 1754, 1756, 1758, 1773, 1774, 1776, 1782, 1796, 1805, 1813, 1815], "ζ = 1/2": [95, 95, 104, 104, 112, 112, 144, 144, 150, 150, 160, 160, 172, 172, 186, 186, 196, 196, 199, 199, 215, 215, 222, 222, 232, 232, 238, 238, 266, 266, 278, 278, 308, 308, 316, 316, 451, 451, 472, 472, 489, 489, 536, 536, 576, 576, 632, 632, 644, 644, 688, 688, 701, 701, 736, 736, 784, 784, 794, 794, 833, 833, 840, 840, 870, 870, 882, 882, 1719, 1719, 1739, 1739, 1755, 1755, 1756, 1756, 1774, 1774, 1779, 1779, 1801, 1801, 1814, 1814]}}, "density_of_states": {"bin_width_cm-1": 100, "percent_of_modes": [3, 18, 17, 4, 6, 6, 9, 7, 11, 0, 0, 0, 0, 0, 0, 0, 0, 15, 4]}, "mean_frequency_cm-1": 682, "mean_frequency_by_element_cm-1": {"Mg": 224, "Ni": 197, "H": 1032}, "debye_temperature_of_the_mean_frequency_K": 1308, "widest_gap_cm-1": 825, "branch_groups": [{"branches": 36, "range_cm-1": [0, 346], "kinetic_energy_percent": {"Mg": 65, "Ni": 32}}, {"branches": 8, "range_cm-1": [412, 540], "kinetic_energy_percent": {"H": 95}}, {"branches": 12, "range_cm-1": [555, 743], "kinetic_energy_percent": {"H": 98}}, {"branches": 8, "range_cm-1": [769, 852], "kinetic_energy_percent": {"H": 98}}, {"branches": 4, "range_cm-1": [864, 886], "kinetic_energy_percent": {"H": 99}}, {"branches": 12, "range_cm-1": [1711, 1784], "kinetic_energy_percent": {"H": 99}}, {"branches": 4, "range_cm-1": [1793, 1818], "kinetic_energy_percent": {"H": 100}}], "zero_point_energy_meV_per_atom": 126.8, "vibrational_free_energy_meV_per_atom": {"50 K": 127, "100 K": 126, "200 K": 119, "298 K": 107, "600 K": 43, "1000 K": -87}, "vibrational_entropy_J_per_K_mol_atoms": {"50 K": 0.7, "100 K": 3.3, "200 K": 9.1, "298 K": 14.1, "600 K": 25.9, "1000 K": 36.6}, "isochoric_heat_capacity_J_per_K_mol_atoms": {"50 K": 1.9, "100 K": 5.9, "200 K": 10.9, "298 K": 14.1, "600 K": 19.3, "1000 K": 22.2}, "isochoric_specific_heat_at_298_K_J_per_g_K": 0.889, "mean_on_site_force_constant_N_per_m": {"Mg": 86, "Ni": 264, "H": 80}, "rms_displacement_along_one_axis_at_298_K_Å": {"Mg": 0.106, "Ni": 0.082, "H": 0.171}, "rms_displacement_along_one_axis_at_0_K_Å": {"Mg": 0.061, "Ni": 0.043, "H": 0.148}, "rms_displacement_by_axis_at_298_K_Å": {"Mg": {"a": 0.114, "b": 0.103, "c": 0.107}, "Ni": {"a": 0.084, "b": 0.082, "c": 0.081}, "H": {"a": 0.179, "b": 0.169, "c": 0.174}}}, "measured": ["Measured: Debye temperature 520 K (Ni-site Debye temperature only, from gamma-ray scattering, nuclear resonant photon scattering)."], "ground_state": {"method": "r²SCAN", "program": "dft", "energy_above_hull_meV_per_atom": 0, "magnetic_order": "none"}, "notes_on_the_results": {"notes": ["The optical frequencies at Γ are without the shift of the longitudinal modes, which takes none above the highest.", "The zone's boundary is listed only where a wave doubles the cell. The softest mode there has 53% of its kinetic energy on Mg and 41% on Ni. H moves furthest."]}, "run_times": {"this_property": ["r²SCAN single point, 194 runs: from 8 s (28 atoms, 128 k-points) to 45 s (56 atoms, 64 k-points) on 16 vCPUs (AMD EPYC), summing to 92 min.", "r²SCAN DFPT permittivity and Born charges with their ground state (28 atoms, 60 k-points, further k-points of its own for the field's response): 45 s on 16 vCPUs (AMD EPYC).", "phonopy, phonon spectrum and thermal properties from given force constants (28 atoms): 41 s on 4 vCPUs (Intel Xeon).", "phonopy, phonon density of states from given force constants (28 atoms): 17 s on 4 vCPUs (Intel Xeon).", "phonopy, phonon dispersion from given force constants (28 atoms): 2 s on 4 vCPUs (Intel Xeon).", "Together these used 25 vCPU-hours."]}}